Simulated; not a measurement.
{"formula": "CoSb3", "space_group": "Im-3", "property": "the elastic constants, and the bulk, shear and Young's moduli", "method": {"name": "small strains, starting from the crystal as relaxed in PBEsol", "program": "our DFT code", "run_in": "PBEsol", "as_run": ["Our DFT code strained the relaxed crystal, in PBEsol."], "in_general": "The cell is strained slightly along each independent direction, its atoms are relaxed, and the elastic constants are read from the stresses, in the ground state's own method and magnetic order. The moduli are Hill's means for a dense polycrystal at 0 K. They say how a perfect crystal gives at first, and nothing of when it yields or breaks. Our DFT code, VASP or ABINIT gives the forces and stresses, and our own scripts fit the constants to them. Outside our DFT code they also relax the atoms, and they correct VASP's stress for its cutoff."}, "notes": ["Our DFT code strained the relaxed crystal, in PBEsol."], "structure": {"cell": {"a": 8.984}, "sites": [["Co", "8c", 0.25, 0.25, 0.25], ["Sb", "24g", 0, 0.1597, 0.3333]], "relaxed_in": "PBEsol", "starting_structure": "a measured one from the Crystallography Open Database"}, "values": {"bulk_modulus_in_GPa": 97, "shear_modulus_in_GPa": 63, "Young's_modulus_in_GPa": 156}, "notes_on_the_results": {"notes": ["Elastic constants in GPa (atoms relaxed under strains of about 1%): C₁₁ = 205, C₁₂ = 42.9, C₄₄ = 53.6.", "A polycrystal, by Hill's mean: bulk modulus 97.0 GPa, shear modulus 63.4 GPa, Young's modulus 156 GPa, Poisson's ratio 0.23."]}, "run_times": {"this_calculation": ["Our DFT code, PBEsol relaxation in a fixed cell for the elastic constants, 2 runs (16 atoms, 9×9×9 k-mesh): 3.4 min (4 steps) and 8.2 min (5 steps) on 16 vCPUs (Intel Xeon)."]}}